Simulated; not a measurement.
{"formula": "SrIrSi2", "space_group": "Cmcm", "property": "relaxed structure and formation energy", "method": {"name": "r²SCAN", "program": "dft", "known_error": "On alloys and other crystals with few anions or none in our tests, it missed measured formation enthalpies by 0.05 eV per atom and volumes by 1.5% on average. Its competing phases and elements may have used one too. Put on one zero, their energies agreed within 0.13 meV per atom in nine of ten, but about one magnetic run in fifty ended in another state."}, "notes": ["A learned potential took the relaxation's first steps, and DFT finished it. No distortion of lower symmetry was looked for, except any that an order of spins or orbitals brings, so the crystal may be unstable against one.", "The values with spin–orbit coupling rest on a further run, with no atom moved. All the others leave it out.", "The hull is built from a list of measured and predicted phases of these elements, in the same method. Most of those were relaxed by a learned potential and then loosely by DFT, which in a few left the potential's cell as it was.", "In our tests the cohesive energies of 22 transition metals missed by 0.4 eV per atom on average, and a compound carries its elements' errors in proportion.", "The states at the Fermi level are averaged over about 0.1 eV.", "A label such as Si1 counts that element's sites, in the structure's order.", "The formation energy is relative to fcc Sr (ferromagnetic in r²SCAN, unlike the real metal; the moments lower that metal by about 8 meV per Sr atom), fcc Ir and diamond Si."], "values": {"formation_energy_eV_per_atom": -0.739, "energy_above_hull_meV_per_atom": 29, "cohesive_energy_eV_per_atom": 5.3, "band_gap_eV": 0.0, "states_at_fermi_level_per_eV_per_atom": 0.41, "unenhanced_sommerfeld_coefficient_mJ_per_K2_per_mol_of_atoms": 0.96, "density_g_per_cm3": 7.1, "volume_Å3_per_atom": 19.64, "magnetic_order": "none", "formation_energy_with_spin_orbit_eV_per_atom": -0.731, "band_gap_with_spin_orbit_eV": 0.0, "states_at_fermi_level_with_spin_orbit_per_eV_per_atom": 0.41, "dimensions_of_bonding": 3, "is_polar": false, "nearest_neighbours_Å": {"Ir–Si": 2.39, "Sr–Si": 3.19}, "neighbours": {"Sr": "10 Si at 3.19 to 3.40 Å and 4 Ir at 3.29 Å", "Ir": "5 Si (2 at 2.39, 1 at 2.40 and 2 at 2.52 Å) and 4 Sr at 3.29 Å", "Si1": "1 Ir at 2.40 Å, 2 Si at 2.47 Å and 6 Sr (4 at 3.22 and 2 at 3.37 Å)", "Si2": "4 Ir (2 at 2.39 and 2 at 2.52 Å), 4 Si at 3.03 Å and 4 Sr (2 at 3.19 and 2 at 3.40 Å)"}, "shortest_distances_of_other_pairs_Å": {"Ir–Ir": 3.87}, "lowest_mixture_of_other_formulas": [{"formula": "SrIr2Si2", "space_group": "I4/mmm", "share_of_atoms": 0.417, "formation_energy_eV_per_atom": -0.959, "structure_is_by_analogy": true}, {"formula": "Sr3IrSi5", "space_group": "P-62m", "share_of_atoms": 0.375, "formation_energy_eV_per_atom": -0.624, "structure_is_from": "our own calculations"}, {"formula": "SrIrSi3", "space_group": "I4mm", "share_of_atoms": 0.208, "formation_energy_eV_per_atom": -0.645, "structure_is_by_analogy": true}], "energy_above_that_mixture_meV_per_atom": 29}, "structure": {"cell": {"a": 4.487, "b": 17.264, "c": 4.058}, "sites": [["Sr", "4c", 0, 0.1048, 0.25], ["Ir", "4c", 0, 0.32, 0.25], ["Si", "4c", 0, 0.4592, 0.25], ["Si", "4c", 0, 0.7528, 0.25]], "relaxed_in": "r²SCAN", "before_relaxation": {"source": "a calculated one from the Alexandria database", "space_group": "Cmcm", "cell": {"a": 4.46, "b": 17.205, "c": 4.16}, "sites": [["Sr", "4c", 0, 0.1047, 0.25], ["Ir", "4c", 0, 0.3194, 0.25], ["Si", "4c", 0, 0.4592, 0.25], ["Si", "4c", 0, 0.7518, 0.25]]}}, "notes_on_the_results": {"notes": ["Another structure of this formula, one built by analogy with a form of BaIrSi₂, in space group C222_1, lies 26 meV per atom below the crystal. That structure has a formation energy of −0.765 eV per atom and 19.3 Å³ per atom, and is listed with 24 atoms in its primitive cell. On its own mesh of k-points, that structure's gap is zero in r²SCAN.", "The relaxed crystal is itself among the listed phases, one from Alexandria.", "No lower state came from starting with parallel or opposed spins."]}, "run_times": {"relaxation_and_ground_state": ["The learned potential PET-MAD, first guess at the structure, which DFT may not use (8 atoms): 17 s on 4 vCPUs (AMD EPYC).", "r²SCAN single point, 9 runs (8 atoms): from 9 s (192 k-points, light settings) to 25 s (192 k-points, spin-polarised, light settings) on 4 vCPUs (AMD EPYC), summing to 2.1 min.", "r²SCAN single point, 4 runs (16 atoms, spin-polarised, light settings): from 10 s (100 k-points) to 14 s (144 k-points) on 16 vCPUs (AMD EPYC), summing to 46 s.", "r²SCAN relaxation, 2 runs (8 atoms): 9 s (280 k-points, 7 steps) and 14 s (576 k-points, 5 steps) on 16 vCPUs (AMD EPYC).", "r²SCAN single point with band energies (8 atoms, 270 k-points, bands at 254 k-points): 9 s on 16 vCPUs (AMD EPYC).", "r²SCAN single point with density of states (8 atoms, 140 k-points, 1,120-point k-mesh for the density of states): 8 s on 16 vCPUs (AMD EPYC).", "r²SCAN+SOC single point with density of states (8 atoms, 140 k-points, 1,120-point k-mesh for the density of states): 20 s on 16 vCPUs (AMD EPYC).", "Together these used 38 vCPU-minutes."]}}